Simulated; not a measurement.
{"formula": "Nb2NiSi2", "space_group": "Immm", "property": "optical response and colour of a metal", "method": {"name": "r²SCAN", "program": "dft", "known_error": "In our tests on 21 metals, its reflectance near 633 nm missed the measured one by 4 percentage points in the median, but by 19 to 28 in copper, TiN and AuAl₂, and in an earlier test by 38 in VN."}, "notes": ["The spectrum is that of independent particles, without local fields or spin–orbit coupling. The free electrons' damping isn't calculated, but taken as 0.1 eV. The transitions between bands are smeared by 0.1 eV, and their lifetimes, which would smooth peaks and dips, are left out.", "A reflectance is a flat surface's at normal incidence, and the colour is that of its mirror reflection in daylight. They and ε are means over polarisations. The film is free-standing and has that mean ε, and the sunlight is AM1.5G. The sphere is far smaller than the wavelength, and a value for a range is a mean over photon energy.", "The lowest plasmon is taken as the first energy at which ε₁ rises through zero with an ε₂ under 2, or under 5 if that zero is sharp. The strongest peak of energy loss can lie far higher. Over 8 eV ε₁ often grazes zero, so the plasmon can be many eV wide, and another zero could have counted. Its energy hasn't been tested against measurement."], "values": {"unscreened_plasma_energy_of_free_electrons_eV": 2.73, "least_unscreened_plasma_energy_over_polarisations_eV": 2.42, "polarisation_of_plasmon_and_onset": "along b", "lowest_plasmon_eV": 20.49, "interband_onset_eV": null, "reflectance_percent": {"450 nm": 49, "550 nm": 48, "633 nm": 50, "650 nm": 51}, "permittivity_at_633_nm": {"ε1": 3.5, "ε2": 19}, "interband_ε2": {"0.5 eV": 61, "0.75 eV": 45, "1 eV": 38, "1.25 eV": 34, "1.5 eV": 27, "2 eV": 19, "3 eV": 16, "5 eV": 9.7}, "colour_CIELAB": {"L*": 75, "a*": 2, "b*": 0, "C*": 2}, "sunlight_absorbed_by_an_opaque_piece_percent": 45, "daylight_through_a_10_nm_film_percent": 24, "width_of_hyperbolic_range_eV": 0.0, "absorption_of_a_small_sphere_in_water_um2_per_um3": {"400 to 700 nm": 13, "700 to 1350 nm": 4.7}, "mean_interband_ε2_from_800_to_2500_nm": 40}, "structure": {"cell": {"a": 3.626, "b": 5.039, "c": 7.734}, "sites": [["Nb", "4i", 0, 0, 0.2998], ["Ni", "2b", 0, 0.5, 0.5], ["Si", "4g", 0, 0.2641, 0]], "relaxed_in": "r²SCAN", "starting_structure": "a calculated one from the Alexandria database"}, "ground_state": {"method": "r²SCAN", "program": "dft", "energy_above_hull_meV_per_atom": 0, "magnetic_order": "none"}, "notes_on_the_results": {"notes": ["The free electrons' plasma energy is 2.73 eV (2.4 along a, 3.2 along b and 2.5 along c). The plasmon is given for light polarised along b, where the crystal conducts best. That polarisation's ε₁ first rises through zero at 0.70 eV, but with an ε₂ of 45 that is too damped to count as a plasmon. The lowest zero that is sharp, or has little loss, is the plasmon at 20.49 eV.", "Up to 8 eV, the mean ε₂ of the transitions between bands has a local peak of 12 at 5.7 eV. For light polarised along b, the ε₂ of the transitions between bands is already over 1 at 0.3 eV, the lowest energy that is looked at, so no onset is given. A clear window, in which it stays under 1 just above the plasmon, is looked for only where the plasmon lies under 5 eV.", "At 633 nm, depending on the polarisation, it reflects 47% along a, 53% along b and 50% along c, a contrast of 6 points.", "The absorption of a small sphere of it in water has no strong, clear peak between 0.5 and 5 eV, but rises to 45 μm² per μm³ by 5 eV. The sphere's plasmon needs ε₁ near −3.5 and a small ε₂.", "From 4.48 eV to 5.31 eV, ε₁ is negative for one polarisation and positive for another, and that is the widest of several such stretches. But to count as hyperbolic it has to be larger in size than ε₂ in both, and no such range is 0.05 eV wide. Within that stretch it comes nearest at 4.92 eV, where ε is 0.85 + 10i along a, −1.0 + 11i along b and 2.4 + 8.8i along c."]}, "run_times": {"this_property": ["r²SCAN single point with independent-particle optics (5 atoms, 864 k-points, 38 empty bands, k·p interpolation between the k-points): 9.6 min on 4 vCPUs (AMD EPYC)."]}}